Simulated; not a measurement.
{"formula": "K2Hg(SO4)2", "space_group": "R-3m", "property": "spin–orbit splittings at the band edges", "method": {"name": "r²SCAN with spin–orbit coupling", "program": "dft", "known_error": "In our tests on 11 semiconductors with no atom heavier than tellurium, r²SCAN's split-off energies were typically 5% under the measured ones (in Carrier and Wei, arXiv:cond-mat/0403409), while its gaps are usually too narrow, and its spin splittings have had only one test against measurement (Sakano et al., arXiv:1205.3005)."}, "notes": ["The bands, and so the gap, were made self-consistent with spin–orbit coupling, with no atom moved.", "The crystal has an inversion, which with time reversal keeps every level twofold, so no band's spins are split.", "The remaining notes are on the crystal's structure and ground state.", "The gap in r²SCAN is typically 20 to 30% too narrow, by our tests."], "structure": {"cell": {"a": 5.417, "c": 20.261}, "sites": [["K", "6c", 0, 0, 0.1981], ["Hg", "3a", 0, 0, 0], ["S", "6c", 0, 0, 0.3947], ["O", "6c", 0, 0, 0.3231], ["O", "18h", 0.1496, 0.8504, 0.5794]], "relaxed_in": "r²SCAN", "starting_structure": "a calculated one, made by putting other elements into a structure from the Materials Project or the Crystallography Open Database and relaxing it with the learned potential PET-OMat"}, "values": {"r²SCAN_gap_without_the_coupling_eV": 2.11, "r²SCAN_gap_with_the_coupling_eV": 2.07, "valence_top_at": "Γ", "conduction_bottom_at": "Γ", "valence_spin_splitting_meV": 0, "valence_spin_splitting_coefficient_α_eV_Å": 0, "conduction_spin_splitting_meV": 0, "conduction_spin_splitting_coefficient_α_eV_Å": 0}, "ground_state": {"method": "r²SCAN", "program": "dft", "energy_above_hull_meV_per_atom": 0, "magnetic_order": "none"}, "notes_on_the_results": {"notes": ["Without the coupling, neither edge is a threefold level that lies clear of the other bands, so no split-off energy is given."]}, "run_times": {"this_property": ["r²SCAN+SOC single point with band energies (13 atoms, 108 k-points, with a search for the band edges over many further k-points): 12 s on 16 vCPUs (Intel Xeon)."]}}